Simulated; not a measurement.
{"formula": "Tl3La2CeS6", "space_group": "C2/m", "property": "electric field gradients and quadrupole couplings", "method": {"name": "r²SCAN+rVV10", "program": "dft", "known_error": "In our tests on 74 crystals, none a known magnet or with a U, 83 quadrupole couplings lay typically 10% from the measured ones, but small ones can be far off, and in four salts with nearly degenerate d orbitals Fe's Mössbauer splittings were mostly 1.6 to 3 times too large."}, "notes": ["The gradients are for atoms at rest. Vzz is the tensor's principal value of largest size. A coupling is the size of eQVzz/h, for the isotope's tabulated quadrupole moment Q (Stone, IAEA, INDC(NDS)-0833, 2021). A site's number counts its element's sites in the structure's order.", "Spin–orbit coupling is left out, which can move the gradients at and beside Tl and Ce. In our tests it moved some heavy elements' by next to nothing, and Bi's in Bi₂Se₃ by over half.", "We haven't compared a gradient at Tl1 and Tl2 with measurement, so the known error doesn't cover it.", "The gradients are those of the magnetic state, whose order, uneven filling of the orbitals or slight distortion can give a site a gradient or an asymmetry that the structure's symmetry forbids. Where it makes a site's atoms differ, the largest is given. An NQR line leaves out the hyperfine field of that order, which would split it.", "The remaining notes are on the crystal's structure and ground state.", "r²SCAN leaves the 4f electron of trivalent Ce at the Fermi level, which can make an insulator a metal. A partly filled 4f shell has several states in r²SCAN, and a calculation can end in one that is up to 0.1 eV per atom above the lowest.", "r²SCAN+rVV10 can choose the wrong magnetic order, or give one to a crystal that really has none."], "caution": "The crystal's structure or ground state is in some doubt; see the notes after the results.", "structure": {"cell": {"a": 7.336, "b": 12.706, "c": 7.76, "beta": 108.37}, "sites": [["Tl", "2a", 0, 0, 0], ["Tl", "4g", 0, 0.3334, 0], ["La", "4h", 0, 0.1667, 0.5], ["Ce", "2d", 0, 0.5, 0.5], ["S", "4i", 0.2393, 0, 0.7084], ["S", "8j", 0.2342, 0.3349, 0.7074]], "relaxed_in": "r²SCAN+rVV10", "starting_structure": "a calculated one from the Alexandria database"}, "values": {"sites": {"Tl1": {"Vzz_1e21_V_per_m2": -5.54, "asymmetry": 0.11}, "Tl2": {"Vzz_1e21_V_per_m2": -5.47, "asymmetry": 0.03}, "La": {"Vzz_1e21_V_per_m2": 5.78, "asymmetry": 0.03, "Vzz_axis": "at 58° to its shortest bond (to S)", "isotope": "139La", "quadrupole_coupling_size_MHz": 28.8, "highest_NQR_line_MHz": 6.17}, "Ce": {"Vzz_1e21_V_per_m2": null}, "S1": {"Vzz_1e21_V_per_m2": 1.2, "asymmetry": 0.0, "isotope": "33S", "quadrupole_coupling_size_MHz": 2.01, "highest_NQR_line_MHz": 1.0}, "S2": {"Vzz_1e21_V_per_m2": 1.17, "asymmetry": 0.02, "isotope": "33S", "quadrupole_coupling_size_MHz": 1.97, "highest_NQR_line_MHz": 0.984}}}, "ground_state": {"method": "r²SCAN+rVV10", "program": "dft", "energy_above_hull_meV_per_atom": 6, "magnetic_order": "ferromagnetic", "kind_of_order_is_decided_in_this_method": false}, "notes_on_the_results": {"notes": ["In 10²¹ V/m², Vzz comes out as +4.29 (asymmetry 0.07) at Ce. That isn't given as a value, since the f shell may be partly filled, and this calculation can't be relied on for which of its orbitals are filled.", "The remaining notes are on the crystal's structure and ground state.", "The magnetic order is undecided, since the states that were compared may fill their orbitals differently.", "Beside the open 4f shell of trivalent Ce, the gap in r²SCAN+rVV10 usually opens at the 4f levels, and one of this size was typically a third of HSE06's in our tests."]}, "run_times": {"this_property": ["r²SCAN+rVV10 single point with electric field gradients (12 atoms, 5×5×5 k-mesh, spin-polarised): 44 s on 16 vCPUs (Intel Xeon)."]}}